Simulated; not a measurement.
{"formula": "Ca12Al14O33", "space_group": "I-4", "property": "the electronic and static permittivities, Born charges and optical vibrations at Γ", "method": {"name": "the dielectric response, starting from the crystal as relaxed in PBE", "program": "our DFT code", "run_in": "PBE", "as_run": ["Our DFT code calculated the response to a field and the vibrations at Γ by perturbation theory in PBE, for the relaxed crystal."], "by_quantity": ["birefringence: PBE, of the electrons alone, at long wavelengths; in size", "refractive index: PBE, of the electrons alone, at long wavelengths"], "in_general": "Perturbation theory gives the electronic permittivity and, except in most magnets, the Born charges. Where it can't take the ground state's functional, another stands in. Harmonic vibrations give the ions' part. Against measurements, r²SCAN's electronic permittivity was typically 5% off (HSE06's 2%), at worst 31% high or 66% low, and the top frequency 3%. Across 120 crystals, r²SCAN's static permittivity was typically 4% off below 20, and 21% above. Our DFT code gives the electrons' response and force constants. A repeat uses VASP. Our own scripts take slopes where runs give only forces or Berry phases, impose symmetry and sum rules, find the modes, and apply Gonze and Lee's formulas.", "caveats": ["The real crystal has an extra oxide ion in a sixth of its cages, at random. This is an ordered model of it."]}, "notes": ["Our DFT code calculated the response to a field and the vibrations at Γ by perturbation theory in PBE, for the relaxed crystal."], "values": {"electronic_permittivity": 2.83, "static_permittivity": 13.2, "refractive_index": 1.681, "birefringence": 0.006, "lowest_optical_vibration_at_Γ_in_cm⁻¹": 46, "highest_vibration_at_Γ_without_the_longitudinal_shift_in_cm⁻¹": 891, "highest_vibration_at_Γ_with_the_longitudinal_shift_in_cm⁻¹": 893}, "structure": {"cell": {"a": 12.111, "c": 12.007}, "sites": [["Ca", "4e", 0, 0, 0.3233], ["Ca", "4f", 0, 0.5, 0.514], ["Ca", "8g", 0.1117, 0.2468, 0.1232], ["Ca", "8g", 0.1353, 0.7534, 0.6235], ["Al", "2a", 0, 0, 0], ["Al", "2c", 0, 0.5, 0.25], ["Al", "8g", 0.0167, 0.7694, 0.857], ["Al", "8g", 0.0179, 0.7303, 0.3927], ["Al", "8g", 0.1258, 0.2503, 0.6257], ["O", "2b", 0, 0, 0.5], ["O", "8g", 0.035, 0.1917, 0.7232], ["O", "8g", 0.0368, 0.3086, 0.5256], ["O", "8g", 0.0581, 0.597, 0.3413], ["O", "8g", 0.0603, 0.8933, 0.921], ["O", "8g", 0.0672, 0.3179, 0.9365], ["O", "8g", 0.0698, 0.1943, 0.3074], ["O", "8g", 0.1477, 0.7118, 0.8158], ["O", "8g", 0.1535, 0.7796, 0.4275]], "relaxed_in": "PBE", "starting_structure": "a calculated one from the Alexandria database"}, "notes_on_the_results": {"notes": ["Electronic permittivity ε∞, with the ions held: 2.82 in the plane of a and b and 2.84 along c, with a mean of 2.83. Well below the gap and above the vibrations, the mean gives a refractive index of 1.681, and the birefringence is 0.006, with the higher index for a field along c.", "Born charges in e, as means over directions, with their range over an element's sites: Ca +2.17 to +2.29, Al +2.42 to +2.56, O −2.15 to −1.82.", "Static permittivity, with the ions free and the cell held: 16.1 in the plane of a and b and 7.39 along c, with a mean of 13.2. Of the 10.4 that the ions add to the mean, 5.46 comes from the vibration at 46 cm⁻¹ (kinetic energy 76% O and 19% Ca). The polar vibrations' mean frequency, weighted by what each adds and taken over inverse squares, is 62 cm⁻¹.", "Optical vibrations at Γ, without the longitudinal shift, run from 46 to 891 cm⁻¹, and number 174. The lowest one's kinetic energy is 76% O and 19% Ca, and the highest one's 74% O and 26% Al. With the field that a long polar wave brings, the highest frequency in any direction is 893 cm⁻¹."]}, "run_times": {"this_calculation": ["Our DFT code, PBE DFPT Γ-point phonons, permittivity and Born charges with their ground state (59 atoms, 3×3×3 k-mesh, 4×4×4 k-mesh for the field's response in a reduced basis): 65 min on 16 vCPUs (AMD EPYC)."]}}